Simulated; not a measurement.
{"formula": "BiPdTeO6", "space_group": "P-31c", "property": "magnetic ground state among collinear orders", "method": {"name": "r²SCAN", "program": "dft", "known_error": "On insulators without a U in our tests, it told rightly whether a magnet has a net moment or is an antiferromagnet in 124 of 135, missed measured ordered moments by 0.4 μB on average, and gave an order to 9 of 22 that really have none. Its competing phases and elements may have used one too. Put on one zero, their energies agreed within 0.13 meV per atom in nine of ten, but about one magnetic run in fifty ended in another state."}, "notes": ["The moments are spins alone, and a site's is that within a sphere whose radius is about 0.4 of its atom's shortest bond.", "The values with spin–orbit coupling rest on a further run, with no atom moved and the spins started along c. All the others leave it out."], "caution": "Some of these results are doubtful; see the notes after them.", "values": {"magnetic_order": "antiferromagnetic", "kind_of_order_is_decided_in_this_method": true, "net_moment_μB_per_formula_unit": 0.0, "site_moments_μB": {"Pd": [0.56, -0.56], "O": [0.08, -0.08, 0.0]}, "with_spin_orbit": {"sizes_of_spin_moments_μB": {"Pd": 0.55}}, "without_it_on_the_same_k_points": {"sizes_of_spin_moments_μB": {"Pd": 0.56}}, "list_of_orders_from_another_structure_or_filling": [{"order": "the ground state's order (spins opposed in none of the Pd–Pd pairs at 5.23 Å, none at 5.34 Å and all at 5.77 Å)", "energy_meV_per_magnetic_atom": -4.5}, {"order": "spins opposed in none of the Pd–Pd pairs at 5.23 Å, all at 5.34 Å and none at 5.77 Å", "energy_meV_per_magnetic_atom": -1.8}, {"order": "spins opposed in all of the Pd–Pd pairs at 5.23 Å, half at 5.34 Å and half at 5.77 Å", "energy_meV_per_magnetic_atom": -1.8}, {"order": "spins opposed in all of the Pd–Pd pairs at 5.23 Å, half at 5.34 Å and all at 5.77 Å", "energy_meV_per_magnetic_atom": -0.9}, {"order": "parallel spins", "energy_meV_per_magnetic_atom": 0}]}, "structure": {"cell": {"a": 5.308, "c": 9.894}, "sites": [["Bi", "2b", 0, 0, 0], ["Pd", "2c", "1/3", "2/3", 0.25], ["Te", "2d", "2/3", "1/3", 0.25], ["O", "12i", 0.0218, 0.3739, 0.6398]], "relaxed_in": "r²SCAN", "starting_structure": "a calculated one from the Alexandria database"}, "ground_state": {"method": "r²SCAN", "program": "dft", "energy_above_hull_meV_per_atom": 7}, "notes_on_the_results": {"notes": ["By their coarse meshes of k-points, the list's energies can be several meV off.", "The runs in the list of orders had another structure, spin state or filling of the orbitals than the ground state, so their energies don't measure the coupling of its spins.", "Spins are parallel out to 5.31 Å, and opposed in all of the Pd–Pd pairs at 5.82 Å and in all at 7.88 Å. The spins form alternating (001) layers, 4.9 Å apart.", "This is the lowest state found from 15 collinear starts. The list's distances and energies, per Pd, are from rougher runs with fewer k-points, on one structure close to the final one. With the two compared states relaxed and with the full k-points, this state lies 4.5 meV per Pd below parallel spins. The list leaves out further states, from +2.1 up.", "Parallel spins gain 102 meV per Pd on leaving the crystal's symmetry, under which the electrons share a degenerate level's orbitals equally. That comes from filling some of those orbitals rather than others, together with the distortion, and mostly from the filling if the atoms hardly move. The comparison of the orders allows for it.", "A distortion to a lower symmetry strains the crystal by up to 1.9% and shifts atoms by up to 0.06 Å, which is averaged out in the structure that is given. Before that averaging, Pd has 6 O (2 at 2.00, 2 at 2.12 and 2 at 2.16 Å).", "Without a U, the gap in r²SCAN of a compound with moments on an open d shell can be several times too narrow."]}}